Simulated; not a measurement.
{"formula": "Sc2P", "space_group": "Pnma", "property": "a calculation that gave no result", "of": {"calculation": "magnetocrystalline anisotropy", "settings": {"functional": "r2SCAN", "self-consistent": false}}, "method": {"name": "magnetocrystalline anisotropy, for the crystal as relaxed in r²SCAN", "program": "dft"}, "caution": "The crystal's structure or ground state is in some doubt; see the notes after the results.", "structure": {"cell": {"a": 7.03, "b": 3.846, "c": 8.276}, "sites": [["Sc", "4c", 0.0374, 0.25, 0.1616], ["Sc", "4c", 0.1338, 0.25, 0.5642], ["P", "4c", 0.2491, 0.25, 0.866]], "relaxed_in": "r²SCAN", "starting_structure": "a calculated one from the Open Quantum Materials Database"}, "ground_state": {"method": "r²SCAN", "program": "dft", "energy_above_hull_meV_per_atom": 56, "magnetic_order": "ferromagnetic", "kind_of_order_is_decided_in_this_method": false}, "notes_on_the_results": {"notes": ["The anisotropy is not settled, since the spins' response to spin–orbit coupling could not be solved.", "The remaining notes are on the crystal's structure and ground state.", "Another structure of this formula, one built by analogy with a form of Sc₂Sb, in space group P4/nmm, lies 21 meV per atom below the crystal.", "The magnetic order is undecided, since the lowest states are too close to rank with confidence. DFT often gives a metal weak moments that the real one lacks, so this one's may not be real."]}, "run_times": {"this_calculation": ["r²SCAN single point with force-theorem magnetic anisotropy, stopped by an error (12 atoms, 250 k-points, spin-polarised): 70 s on 16 vCPUs (Intel Xeon)."]}}